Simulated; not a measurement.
{"formula": "K5US5", "space_group": "C2/m", "property": "refractive index and optical absorption", "method": {"name": "r²SCAN+rVV10 by independent particles, moved to HSE06's gap, without excitons, local fields, phonons or spin–orbit coupling", "program": "dft", "known_error": "We have no test on magnets, and in our tests on 54 other crystals with direct gaps over 1.2 eV, it missed the refractive index measured below the gap by 3% on average."}, "notes": ["In a magnet one shift for all transitions is crude, and those within an ion's own shell, which colour many such crystals, are missing. With uranium, spin–orbit coupling could lower the edge by anything from almost nothing to about 1.2 eV, and no value from this spectrum is corrected for that. If p, d or f levels of uranium form a band edge, spin–orbit coupling mixes them, which can brighten a weak or forbidden transition, though not one that parity forbids, and can shrink the spread between polarisations. r²SCAN+rVV10 misplaces the f levels of uranium, so the transitions from or to them are unreliable.", "Spin–orbit coupling, which is left out, splits a partly filled f shell, and may change the gap and this spectrum markedly.", "The onsets share the error of HSE06's gap. We have no test on such magnets, and in our tests on four magnetic dioxides of actinides HSE06 missed the measured gap by 0.3 eV on average.", "The remaining notes are on the crystal's structure and ground state.", "A partly filled 5f shell has several states in r²SCAN, and a calculation can end in one that is up to 0.1 eV per atom above the lowest, with another gap and another ranking of the magnetic orders.", "The ground state's moments on uranium are the spins alone, without the orbital moments that spin–orbit coupling brings. The real moments on uranium, and their order, may be quite different, or they may vanish.", "r²SCAN puts the filled 5f levels of uranium too high and the empty ones too low, so the real gap may be much wider than r²SCAN's.", "With spin–orbit coupling a gap in r²SCAN+rVV10 is usually too narrow, so it needn't be nearer the real one than the gap without.", "r²SCAN+rVV10 can choose the wrong magnetic order, or give one to a crystal that really has none."], "structure": {"cell": {"a": 14.337, "b": 5.857, "c": 8.496, "beta": 109.28}, "sites": [["K", "2a", 0, 0, 0], ["K", "4i", 0.3031, 0, 0.1849], ["K", "4i", 0.3251, 0, 0.6546], ["U", "2c", 0, 0, 0.5], ["S", "2d", 0, 0.5, 0.5], ["S", "4i", 0.1324, 0, 0.3549], ["S", "4i", 0.14, 0, 0.7921]], "relaxed_in": "r²SCAN+rVV10", "starting_structure": "a calculated one from the Alexandria database"}, "values": {"refractive_index_at_long_wavelengths": 1.97, "electronic_permittivity": 3.89, "refractive_index_at_589_nm": 2.09, "refractive_index_at_589_nm_by_polarisation": {"along a": 2.06, "perpendicular to the ab plane": 2.08, "along b": 2.11}, "birefringence_at_long_wavelengths": 0.015, "birefringence_at_589_nm": 0.051, "abbe_number": null, "onset_of_direct_absorption_at_1_per_μm_eV": 3.01, "onset_above_band_gap_eV": 0.41, "onset_of_direct_absorption_at_10_per_μm_eV": 3.17, "direct_absorption_at_589_nm_per_μm": 0, "efficiency_of_an_ideal_solar_cell_0.5_μm_thick_by_direct_absorption_percent": 3.8}, "ground_state": {"method": "r²SCAN+rVV10", "program": "dft", "energy_above_hull_meV_per_atom": 42, "magnetic_order": "antiferromagnetic"}, "notes_on_the_results": {"notes": ["Every transition is moved up by 1.28 eV, which makes the least direct gap 2.61 eV, as in HSE06. That is also its band gap, to within 0.02 eV.", "The transition across r²SCAN+rVV10's least direct gap is forbidden or nearly so: its Kane energy 2|p|²/m is under 0.01 eV. The first transition at that point whose mean Kane energy is 1 eV or more lies 2.50 eV higher.", "Direct absorption that is under 1 per μm, but can still matter in a thick piece, begins at the least direct gap of 2.61 eV.", "Some polarisation reaches 1 per μm at 2.99 eV, and at 3.11 eV all of them do, a spread of 0.12 eV. The first polarisation lies nearly perpendicular to the ab plane and the last at 4° from b, 84° apart.", "Up to 10 eV, the mean ε₂, smoothed by 0.1 eV, has 7 peaks, of which the lowest in energy and the most prominent are 2.3 at 3.3 eV, 2.8 at 3.7 eV, 3.7 at 5.5 eV and 4.4 at 6.3 eV.", "The mean index rises by 0.1156 from 656 to 486 nm, for an Abbe number of 9.4, which doesn't count, since the crystal absorbs at or near those wavelengths.", "Sunlight (AM1.5G) offers 5.1 mA/cm² above the band gap of 2.60 eV, of which a film 500 nm thick on a mirror, with no reflection at its front, absorbs 1.8. With only the radiative loss of a perfect absorber with that gap, a film's efficiency would be 3.8%."]}, "run_times": {"this_property": ["HSE06 single point with band energies, 2 runs (22 atoms, 12 k-points, bands at 7 k-points, spin-polarised): 9.4 to 10 min each on 32 vCPUs (Intel Xeon).", "PBEsol+U single point, 2 runs (22 atoms, 8 k-points, spin-polarised): 43 to 53 s each on 4 vCPUs (Intel Xeon).", "PBEsol+U single point (22 atoms, 8 k-points, spin-polarised): 50 s on 16 vCPUs (Intel Xeon).", "PBEsol+U search for the lowest filling of the orbitals (22 atoms, 8 k-points, spin-polarised, light settings): 4.0 min on 4 vCPUs (Intel Xeon).", "r²SCAN+rVV10 single point with independent-particle optics, 2 runs (22 atoms, 60 k-points, spin-polarised): 1.9 min (1 k-point for the optics, 59 empty bands) and 31 min (142 empty bands, k·p interpolation between the k-points) on 16 vCPUs.", "Together these used 20 vCPU-hours."]}}